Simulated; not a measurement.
{"formula": "Ta2Te", "space_group": "C2/m", "property": "orbital make-up of the electronic states", "method": {"name": "r²SCAN, with Löwdin's projections of the states", "program": "our DFT code", "known_error": "In our tests on 61 crystals, our DFT code and VASP agreed within 0.05 eV on a centre and 1 point on a share nine times in ten, but another choice of orbitals often changes a share by 10 to 60% of itself, and typically moves a centre by 0.1 eV, or by 0.3 for an early metal's d and 0.7 for a metal's p."}, "notes": ["Our DFT code projects the states on free atoms' orbitals, made orthogonal by Löwdin's method, and our own script averages over energy, so counts and shares are approximate.", "A shell's centre is the mean energy of the middle 80% of its filled states, over all its element's atoms, and its marks are the means around their 10% and 90% points. Its count includes its share of the bonds, so a formally empty shell has one too.", "Energies are from the Fermi level, and states are counted down to −17 eV. A shell may have gaps between its marks, so its centre is a mean and needn't be a level. Weight in a distant band can pull a mark far out, and the centre too.", "Densities of states are of both spins, and are converged to about 5%, except beside narrow peaks and in dips. Those at the Fermi level are averaged over about 0.1 eV, so beside a steep edge they take in its tail.", "The rest of the states lies in shells that aren't named, such as most elements' outer s, or in no orbital, as between the atoms. Most metals' empty p shells aren't projected on, so their neighbours' counts and shares take in part of that weight.", "These states are calculated without spin–orbit coupling, which would split Ta 5d and Te 5p."], "caution": "The crystal's structure or ground state is in some doubt; see the notes after the results.", "values": {"filled_shells": {"Ta 5d": {"electrons_per_atom": 4.1, "centre_eV": -2.44, "lower_mark_eV": -5.6, "upper_mark_eV": -0.6}, "Te 5s": {"electrons_per_atom": 1.7, "centre_eV": -12.92, "lower_mark_eV": -14.0, "upper_mark_eV": -7.8}, "Te 5p": {"electrons_per_atom": 4.1, "centre_eV": -4.86, "lower_mark_eV": -7.1, "upper_mark_eV": -2.2}}, "states_at_the_fermi_level_per_eV_per_atom": 0.42, "mean_states_per_eV_per_atom_in_ranges_from_the_fermi_level": {"−1.5 to 0 eV": 0.62, "−0.3 to 0 eV": 0.52, "0 to 0.3 eV": 0.5, "0 to 1.5 eV": 0.62}, "shares_at_the_fermi_level_percent": {"Ta 5d": 84, "Te 5p": 9, "Te 5s": 1, "the rest": 6}, "states_at_the_fermi_level_per_eV_per_atom_of_its_element": {"Ta 5d": 0.54, "Te 5s": 0.013, "Te 5p": 0.11}}, "structure": {"cell": {"a": 14.648, "b": 3.563, "c": 9.489, "beta": 93.06}, "sites": [["Ta", "4i", 0.0843, 0, 0.4136], ["Ta", "4i", 0.2142, 0, 0.1475], ["Ta", "4i", 0.2582, 0, 0.6197], ["Ta", "4i", 0.4116, 0, 0.3628], ["Te", "4i", 0.1397, 0, 0.8668], ["Te", "4i", 0.4326, 0, 0.817]], "relaxed_in": "r²SCAN", "starting_structure": "a calculated one from the Alexandria database"}, "ground_state": {"method": "r²SCAN", "program": "our DFT code", "energy_above_hull_meV_per_atom": 95, "magnetic_order": "none"}, "notes_on_the_results": {"notes": ["Within 1.5 eV of the Fermi level the density of states, per eV and atom and averaged over about 0.1 eV, is highest (1.05) at the lower end of that range. Within 1.5 eV of the Fermi level it is lowest (0.41) at −0.45 eV.", "The remaining notes are on the crystal's structure and ground state.", "Another structure of this formula, one built by analogy with a form of Ta₂Se, in space group P4/nmm, lies 71 meV per atom below the crystal."]}, "run_times": {"this_property": ["Our DFT code, r²SCAN single point with density of states (12 atoms, 400 k-points, 2,527-point k-mesh for the density of states): 1.7 min on 16 vCPUs (AMD EPYC)."]}}